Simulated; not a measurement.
{"formula": "NiIr", "space_group": "C2/m", "property": "Mössbauer parameters", "of": {"nucleus": "193Ir"}, "method": {"name": "r²SCAN", "program": "dft", "known_error": "These runs use's own PAW data, which differ from the ground state's."}, "notes": ["Spin–orbit coupling is left out, which can move the gradients at and beside Ir. In our tests it moved some heavy elements' by next to nothing, and Bi's in Bi₂Se₃ by over half."], "values": {"sites": {"Ir": {"isomer_shift_mm_per_s": 0.75, "quadrupole_splitting_mm_per_s": 1.05, "Vzz_1e21_V_per_m2": 6.21, "asymmetry": 0.78, "Vzz_axis": "at 90° to its shortest bond (to Ni)"}}}, "structure": {"cell": {"a": 8.653, "b": 2.677, "c": 4.375, "beta": 100.74}, "sites": [["Ni", "4i", 0.1258, 0, 0.3843], ["Ir", "4i", 0.3752, 0, 0.1208]], "relaxed_in": "r²SCAN", "starting_structure": "a calculated one from the Alexandria database"}, "ground_state": {"method": "r²SCAN", "program": "dft", "energy_above_hull_meV_per_atom": 27, "magnetic_order": "none", "kind_of_order_is_decided_in_this_method": false}, "notes_on_the_results": {"notes": ["The parameters are for atoms at rest. Velocities are for the γ ray of 73 keV. The splitting has the sign of eQVzz, for the ground level's tabulated quadrupole moment Q of +751 mb (Stone, IAEA, INDC(NDS)-0833, 2021).", "By Löwdin's projections in the DFT code, Ir's d orbitals hold 7.92 electrons, and dxy + dx²−y² − (dxz + dyz)/2 − dz² is +0.14, with z along the axis of Vzz. These counts move charge from anions to cations, so they compare only between sites with like neighbours, and to about 0.03 electron. A positive imbalance makes Vzz more positive, but uneven p orbitals, which aren't counted, often outweigh it.", "The isomer shift is against Ir metal, from the density at the nucleus by a straight line that is fitted to the measured shifts of 7 sites. So few sites make the known error itself unsure, and five of them are complex ions, which we calculated in salts of our own choice.", "The remaining notes are on the crystal's structure and ground state.", "The crystal lies 27 meV per atom above another structure of this formula, one from Alexandria in space group I4_1/amd."]}, "run_times": {"this_property": ["r²SCAN single point with electric field gradients (4 atoms, 21,296 k-points): 55 s on 16 vCPUs (Intel Xeon).", "r²SCAN single point with electric field gradients on a coarser k-mesh as a check (4 atoms, 8,192 k-points): 1.9 min on 4 vCPUs (Intel Xeon).", "r²SCAN single point (4 atoms, 4,320 k-points): 13 s on 16 vCPUs (AMD EPYC).", "Together these used 26 vCPU-minutes."]}}